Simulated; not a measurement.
{"formula": "Pd5Cu6Au", "space_group": "Cmmm", "property": "orbital make-up of the electronic states", "method": {"name": "r²SCAN, with Löwdin's projections of the states", "program": "our DFT code", "known_error": "In our tests on 61 crystals, our DFT code and VASP agreed within 0.05 eV on a centre and 1 point on a share nine times in ten, but another choice of orbitals often changes a share by 10 to 60% of itself, and typically moves a centre by 0.1 eV, or by 0.3 for an early metal's d and 0.7 for a metal's p."}, "notes": ["Our DFT code projects the states on free atoms' orbitals, made orthogonal by Löwdin's method, and our own script averages over energy, so counts and shares are approximate.", "A shell's centre is the mean energy of the middle 80% of its filled states, over all its element's atoms, and its marks are the means around their 10% and 90% points. Its count includes its share of the bonds, so a formally empty shell has one too.", "Energies are from the Fermi level, and states are counted down to −12 eV. A shell may have gaps between its marks, so its centre is a mean and needn't be a level. Weight in a distant band can pull a mark far out, and the centre too.", "Densities of states are of both spins, and are converged to about 5%, except beside narrow peaks and in dips. Those at the Fermi level are averaged over about 0.1 eV, so beside a steep edge they take in its tail.", "The rest of the states lies in shells that aren't named, such as most elements' outer s, or in no orbital, as between the atoms. Most metals' empty p shells aren't projected on, so their neighbours' counts and shares take in part of that weight.", "These states are calculated without spin–orbit coupling, which would split Au 5d."], "structure": {"cell": {"a": 4.227, "b": 12.683, "c": 6.001}, "sites": [["Pd", "2a", 0, 0, 0], ["Pd", "4i", 0, 0.3332, 0], ["Pd", "4j", 0, 0.3334, 0.5], ["Cu", "4l", 0, 0.5, 0.2448], ["Cu", "8n", 0, 0.1681, 0.2477], ["Au", "2d", 0, 0, 0.5]], "relaxed_in": "r²SCAN", "starting_structure": "a calculated one from the Open Quantum Materials Database"}, "values": {"filled_shells": {"Pd 4d": {"electrons_per_atom": 9.5, "centre_eV": -2.52, "lower_mark_eV": -4.5, "upper_mark_eV": -0.6}, "Cu 3d": {"electrons_per_atom": 9.8, "centre_eV": -2.06, "lower_mark_eV": -3.8, "upper_mark_eV": -0.9}, "Au 5d": {"electrons_per_atom": 9.7, "centre_eV": -4.66, "lower_mark_eV": -5.7, "upper_mark_eV": -1.7}}, "states_at_the_fermi_level_per_eV_per_atom": 0.23, "mean_states_per_eV_per_atom_in_ranges_from_the_fermi_level": {"−1.5 to 0 eV": 2.17, "−0.3 to 0 eV": 0.38, "0 to 0.3 eV": 0.22, "0 to 1.5 eV": 0.24}, "shares_at_the_fermi_level_percent": {"Pd 4d": 31, "Cu 3d": 29, "Au 5d": 1, "the rest": 39}, "states_at_the_fermi_level_per_eV_per_atom_of_its_element": {"Pd 4d": 0.17, "Cu 3d": 0.13, "Au 5d": 0.035}}, "ground_state": {"method": "r²SCAN", "program": "our DFT code", "energy_above_hull_meV_per_atom": 0, "magnetic_order": "none"}, "notes_on_the_results": {"notes": ["Within 1.5 eV of the Fermi level the density of states, per eV and atom and averaged over about 0.1 eV, is highest (4.44) at −1.45 eV. It stays above half of that from −1.93 to −1.07 eV, which reaches beyond those 1.5 eV. Within 1.5 eV of the Fermi level it is lowest (0.19) at +0.65 eV."]}, "run_times": {"this_property": ["Our DFT code, r²SCAN single point with density of states (12 atoms, 486 k-points, 2,816-point k-mesh for the density of states): 43 s on 16 vCPUs (AMD EPYC)."]}}